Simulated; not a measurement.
{"formula": "MnGa2S4", "space_group": "I-4", "property": "band gap and magnetic moments under pressure", "method": {"name": "r²SCAN, from cells of slightly less and more volume with the shape and atoms relaxed, at 0 K", "program": "dft", "known_error": "In our tests of r²SCAN on nine mostly stiff crystals without moments, the gap's dE/d ln V was on average 1.0 eV from the measured one and its dE/dP 7 meV per GPa, though a soft crystal's error per GPa can be many times that, and those tests say nothing of a magnet's slopes."}, "notes": ["The remaining notes are on the crystal's structure and ground state.", "r²SCAN can choose the wrong magnetic order, or give one to a crystal that really has none."], "caution": "Some of these results are doubtful; see the notes after them.", "structure": {"cell": {"a": 5.457, "c": 10.281}, "sites": [["Mn", "2a", 0, 0, 0], ["Ga", "2b", 0, 0, 0.5], ["Ga", "2c", 0, 0.5, 0.25], ["S", "8g", 0.2394, 0.24, 0.369]], "relaxed_in": "r²SCAN", "starting_structure": "a calculated one from the Materials Project"}, "values": {"gap_slope_with_pressure_meV_per_GPa": -17.3, "gap_slope_with_log_volume_eV": 0.77, "least_direct_gap_slope_with_log_volume_eV": null, "log_moment_slope_with_log_volume": 0.05, "hydrostatic_bulk_modulus_GPa": 44.3}, "ground_state": {"method": "r²SCAN", "program": "dft", "energy_above_hull_meV_per_atom": 0, "band_gap_eV": 2.53, "magnetic_order": "antiferromagnetic"}, "notes_on_the_results": {"notes": ["With 2% less and more volume (steps of 0.02 in ln V), and the shape and atoms relaxed, in the same magnetic order, the pressure changes by +0.92 and −0.85 GPa, which is a bulk modulus of 44.3 GPa. Each 1% of volume changes a by 0.38% and c by 0.23%.", "The r²SCAN gap changes by −16 meV when squeezed and by +14 meV when stretched, so dE/d ln V is 0.77 eV and dE/dP is −17.3 meV per GPa.", "The least direct gap changes by +27 meV when squeezed and by −36 meV when stretched. Those make no single slope. The squeezed side alone gives a dE/d ln V of −1.36 eV and the stretched side −1.82, and neither counts as a result.", "The integral of the spin density's size, which is 0.71 μB per atom, changes by −0.09% when squeezed and by +0.09% when stretched, so d ln m/d ln V is 0.05.", "A slope of under 1 eV in the volume is within the method's error, so even its sign is unsure.", "The remaining notes are on the crystal's structure and ground state.", "Without a U, the gap in r²SCAN of a compound with moments on an open d shell can be several times too narrow."]}, "run_times": {"this_property": ["r²SCAN relaxation in a fixed cell, 9 runs (14 atoms, 140 k-points, spin-polarised): from 28 s (1 step) to 54 s (4 steps) on 16 vCPUs (AMD EPYC), summing to 6.2 min.", "r²SCAN single point with band energies, 3 runs (14 atoms, 140 k-points, spin-polarised): from 26 s (bands at 62 k-points) to 33 s (bands at 55 k-points) on 16 vCPUs (AMD EPYC), summing to 86 s.", "Together these used 2.0 vCPU-hours."]}}